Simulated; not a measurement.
{"property": "segregation of a dopant, solute or vacancy to a planar fault", "host": "Os", "host_structure": "hcp", "fault": "I2 stacking fault on (0 0 0 1)", "guest": "Mn on a site of Os", "series": ["Guests on sites of Os at the I2 stacking fault on (0 0 0 1) in hcp Os"], "definition": "A segregation energy is that of the cell with the guest at a site, less that with it at the reference, 11.9 Å from the fault's middle. A negative one means that the fault binds the guest.", "method": "r²SCAN, with plane waves and PAW, in a fixed periodic cell of 144 sites, in which the faults lie 26 Å apart and the guest 9.5 Å from its images. The learned potential PET-MAD, which knows no charge, relaxed 15 starts, with the guest or its neighbours pushed off each site. r²SCAN relaxed every atom, from each ideal site, keeping each start's symmetry. The plane waves faded out smoothly about a cutoff of 540 eV, with Gaussian smearing of 0.2 eV, and energies are taken to zero width. It was relaxed on 4×4×1 k-points, and its energy is on 7×7×2. The DFT code's search for lower electronic states ran on each final structure, on the coarser mesh, and included magnetic ones. PBEsol and RPBE repeated the main sites as single points on r²SCAN's structures, at 360 and 360 eV. The structures were scaled by 0.997 for PBEsol and 1.010 for RPBE, which brings the pure host to that functional's own volume. There is no spin–orbit coupling, and no vibration or temperature. Neighbours are listed out to 3.26 Å, or to 1.22 times the nearest one's distance if that is more.", "known_errors": "No segregation energy has been checked directly. The changes that they imply in an intrinsic fault's energy missed their check against four measured alloys of Cu and Ag, with 5 to 10% of solute: all fell, as measured, but the median error was 75% (8 mJ/m²), and the three of Cu fell too far. Wider or longer cells, or denser k-meshes, moved the energies of ten substitutional solutes in nonmagnetic elemental metals by 0.005 eV (5%) on average, and at most by 0.02. Larger cells weren't tried in compounds. A search with three times the starts and no symmetry changed one of 13 cases drawn at random, none of them an interstitial, by over 0.01 eV. That was Ni in TiN, by 0.06, which can leave its site in several directions. A metal's expansion is an estimate, corrected by the finer mesh's stress and a guessed stiffness, and can differ by 0.05 Å from its relaxed structure's.", "doubts": ["Some of these results are doubtful; see the notes after them."], "segregation_energy_on_the_site_nearest_the_fault's_middle_eV": {"r2SCAN": -0.3, "PBEsol": 0.084, "RPBE": -0.103}, "agreement": "The methods disagree on the sign. They span 0.384, or 237% of their mean size.", "sites": [{"height_ang": -1.13, "segregation_energy_eV": {"r2SCAN": -0.3, "PBEsol": 0.084, "RPBE": -0.103}, "r2SCAN": {"without_the_guest": {"stacking": "cubic", "neighbours_ang": "3 Os at 2.678, 6 Os at 2.738, 3 Os at 2.753", "bader_charge_e": -0.02}, "neighbours_ang": "3 Os at 2.694, 2 Os at 2.748, 1 Os at 2.754, 6 Os at 2.768", "move_off_the_site_ang": 0.03, "bader_charge_e": 0.82, "moment_muB": 3.17, "segregation_on_the_coarser_mesh_eV": -0.318}}, {"height_ang": -3.29, "segregation_energy_eV": {"r2SCAN": -0.037, "PBEsol": 0.042, "RPBE": 0.005}, "r2SCAN": {"without_the_guest": {"stacking": "hexagonal", "neighbours_ang": "3 Os at 2.661, 3 Os at 2.678, 6 Os at 2.738", "bader_charge_e": 0.02}, "neighbours_ang": "3 Os at 2.674, 3 Os at 2.693, 6 Os at 2.730", "move_off_the_site_ang": 0.01, "bader_charge_e": 0.79, "moment_muB": 2.86, "segregation_on_the_coarser_mesh_eV": -0.045}}, {"height_ang": -5.43, "segregation_energy_eV": {"r2SCAN": 0.016}, "r2SCAN": {"without_the_guest": {"stacking": "hexagonal", "neighbours_ang": "3 Os at 2.661, 3 Os at 2.684, 6 Os at 2.738", "bader_charge_e": 0.0}, "neighbours_ang": "3 Os at 2.647, 3 Os at 2.687, 4 Os at 2.733, 2 Os at 2.736", "move_off_the_site_ang": 0.01, "bader_charge_e": 0.77, "moment_muB": 2.72, "segregation_on_the_coarser_mesh_eV": 0.009}}, {"height_ang": -9.76, "segregation_energy_eV": {"r2SCAN": -0.013}, "r2SCAN": {"without_the_guest": {"stacking": "hexagonal", "neighbours_ang": "6 Os at 2.675, 6 Os at 2.738", "bader_charge_e": 0.0}, "neighbours_ang": "6 Os at 2.675, 6 Os at 2.733", "move_off_the_site_ang": 0.0, "bader_charge_e": 0.78, "moment_muB": 2.8, "segregation_on_the_coarser_mesh_eV": -0.012}}, {"height_ang": -11.91, "role": "the reference", "stands_at_eV": 0.0, "r2SCAN": {"without_the_guest": {"stacking": "hexagonal", "neighbours_ang": "3 Os at 2.673, 3 Os at 2.678, 6 Os at 2.738", "bader_charge_e": 0.0}, "neighbours_ang": "3 Os at 2.668, 3 Os at 2.678, 6 Os at 2.734", "move_off_the_site_ang": 0.0, "bader_charge_e": 0.78, "moment_muB": 2.77}}], "change_in_the_fault's_energy_for_each_percent_of_those_sites_mJ_per_m2": {"about": "It's an estimate for dilute guests spread at random, with no segregation. One part sums the energies on the 6 atomic planes of Os nearest the fault, and is uncertain by about 1.9, from the reference alone. The other is from the fault's own stress, as each per cent changes the lattice by −0.029%, taken as alike along all axes.", "r2SCAN": -17.3, "its_parts": {"from_the_sites": -15.9, "from_the_lattice": -1.5}}, "relaxation_volume_at_the_reference_from_the_cell's_pressure_r2SCAN_ang3": -1.2, "clean_fault_r2SCAN": {"energy_mJ_per_m2": 810, "expansion_along_the_normal_ang": 0.08, "volume_for_each_site_ang3": 14.06}, "perfect_crystal_r2SCAN": {"space_group": "P6_3/mmc (194)", "unstrained_cell_to_which_the_indices_refer": {"a_ang": 2.738, "b_ang": 2.738, "c_ang": 4.318, "alpha": 90.0, "beta": 90.0, "gamma": 120.0}, "bulk_modulus_at_fixed_shape_and_sites_GPa": 427}, "structures_r2SCAN": {"about": "The atoms are those nearest the guest, in Å from it, with z along the fault's normal.", "cell_ang": [[8.214, -4.743, 0.0], [0.0, 9.485, 0.0], [-1.369, -0.79, 25.987]], "at_a_height_of_-1.13_ang": ["Mn 0.000 0.000 0.000", "Os -1.355 -0.783 -2.189", "Os 0.006 1.575 -2.187", "Os 1.366 -0.783 -2.187", "Os 0.009 -1.599 2.235", "Os -1.380 0.807 2.235", "Os 1.396 0.806 2.234", "Os 1.373 2.403 -0.024", "Os 2.768 -0.012 -0.024", "Os -1.394 -2.391 -0.025", "Os 1.397 -2.389 -0.024", "Os -2.767 -0.012 -0.025", "Os -1.370 2.405 -0.024", "Os 0.005 -3.146 -2.179", "Os -2.722 1.577 -2.179", "Os 2.733 1.578 -2.180", "Os -2.715 -1.567 2.216", "Os 2.732 -1.568 2.214", "Os 0.008 3.150 2.214", "Os 0.005 0.003 -4.327", "Os -1.363 -0.787 4.385", "Os 0.004 1.581 4.385", "Os 1.371 -0.787 4.385", "Os -1.345 -3.936 2.229", "Os -4.082 0.803 2.229", "Os -1.364 3.957 -2.193", "Os 2.745 -3.159 -2.193", "Os 1.364 -3.938 2.228", "Os -2.728 3.150 2.228", "Os 4.115 -0.787 -2.194"], "at_the_reference": ["Mn 0.000 0.000 0.000", "Os 0.001 -1.571 2.156", "Os -1.360 0.787 2.156", "Os 1.362 0.787 2.157", "Os 0.002 -1.569 -2.169", "Os -1.358 0.787 -2.169", "Os 1.363 0.787 -2.170", "Os -1.367 -2.365 -0.004", "Os -2.732 -0.002 -0.004", "Os 1.372 -2.366 -0.004", "Os -1.363 2.371 -0.004", "Os 1.366 2.370 -0.004", "Os 2.736 -0.002 -0.004", "Os -2.732 -1.578 2.146", "Os 2.735 -1.578 2.146", "Os 0.001 3.157 2.146", "Os -2.731 -1.577 -2.158", "Os 2.735 -1.577 -2.158", "Os 0.002 3.157 -2.158", "Os 0.001 0.001 4.303", "Os 0.003 0.002 -4.312", "Os -1.367 -3.953 2.152", "Os -4.107 0.792 2.152", "Os 1.369 -3.952 2.151", "Os -2.738 3.162 2.151", "Os 1.371 -3.952 -2.163", "Os -2.737 3.163 -2.163", "Os 2.742 3.163 -2.164", "Os 4.110 0.793 -2.164", "Os -4.105 -2.370 -0.004"]}, "notes_on_the_results": {"doubts": ["In PBEsol the largest moments at the main sites are 0, 2.12 and 0.5 μB, unlike r²SCAN's, so its energies are of another magnetic state.", "In RPBE the largest moments at the main sites are 1.58, 2.57 and 1.86 μB, unlike r²SCAN's, so its energies are of another magnetic state."]}, "run_times": ["r²SCAN relaxation of the perfect crystal, in the DFT code (2 atoms): 24 s on 8 vCPUs (AMD EPYC).", "r²SCAN relaxation of a fault, with single points of it and of the perfect crystal, in the DFT code (12 atoms): 602 s on 16 vCPUs (AMD EPYC 9755).", "a search of a guest's sites and forms on the learned potential PET-MAD (144 atoms): 52 s on 16 vCPUs (Intel Xeon).", "r²SCAN runs of the wide cell without a guest, in the DFT code, 2 runs (144 atoms): 243 to 1,464 s each on 16 vCPUs (AMD EPYC 9755).", "r²SCAN relaxation and single point of a guest at one site, in the DFT code (144 atoms): 2,165 s on 32 vCPUs (AMD EPYC 9755).", "r²SCAN relaxation and single point of a guest at one site, in the DFT code, 4 runs (144 atoms): 71 to 77 s each on one H100.", "PBEsol search for the perfect crystal's volume, in the DFT code (2 atoms): 12 s on 8 vCPUs (AMD EPYC).", "PBEsol single points on r²SCAN's structures, in the DFT code, 3 runs (144 atoms): 33 to 52 s each on one H100.", "RPBE search for the perfect crystal's volume, in the DFT code (2 atoms): 15 s on 8 vCPUs (AMD EPYC).", "RPBE single points on r²SCAN's structures, in the DFT code, 3 runs (144 atoms): 32 to 36 s each on one H100."]}